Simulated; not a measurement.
{"formula": "Y2CuGe2O8", "space_group": "Cm", "property": "band gap and magnetic moments under pressure", "method": {"name": "r²SCAN, from cells of slightly less and more volume with the shape and atoms relaxed, at 0 K", "program": "dft", "known_error": "In our tests of r²SCAN on nine mostly stiff crystals without moments, the gap's dE/d ln V was on average 1.0 eV from the measured one and its dE/dP 7 meV per GPa, though a soft crystal's error per GPa can be many times that, and those tests say nothing of a magnet's slopes."}, "notes": ["The remaining notes are on the crystal's structure and ground state.", "r²SCAN can choose the wrong magnetic order, or give one to a crystal that really has none."], "caution": "Some of these results are doubtful; see the notes after them.", "structure": {"cell": {"a": 9.492, "b": 14.992, "c": 5.098, "beta": 121.46}, "sites": [["Y", "4b", 0, 0.1195, 0], ["Y", "4b", 0.002, 0.3798, 0.4851], ["Cu", "4b", 0.2073, 0.2929, 0.1825], ["Ge", "2a", 0.2443, 0, 0.7827], ["Ge", "2a", 0.7389, 0, 0.1855], ["Ge", "4b", 0.2571, 0.2108, 0.7285], ["O", "2a", 0.0705, 0, 0.8203], ["O", "2a", 0.4139, 0, 0.1601], ["O", "2a", 0.5747, 0, 0.7974], ["O", "2a", 0.9156, 0, 0.1536], ["O", "4b", 0.0846, 0.2412, 0.3608], ["O", "4b", 0.2318, 0.406, 0.3882], ["O", "4b", 0.2433, 0.0925, 0.5622], ["O", "4b", 0.2478, 0.1699, 0.0504], ["O", "4b", 0.2541, 0.3282, 0.8822], ["O", "4b", 0.4408, 0.234, 0.7353]], "relaxed_in": "r²SCAN", "starting_structure": "a guess, made by putting other elements into another crystal's structure, and relaxing or resizing it with learned potentials"}, "values": {"gap_slope_with_pressure_meV_per_GPa": -33.8, "gap_slope_with_log_volume_eV": 3.18, "least_direct_gap_slope_with_log_volume_eV": null, "log_moment_slope_with_log_volume": 0.19, "hydrostatic_bulk_modulus_GPa": 94.2}, "ground_state": {"method": "r²SCAN", "program": "dft", "energy_above_hull_meV_per_atom": 9, "band_gap_eV": 1.7, "magnetic_order": "antiferromagnetic"}, "notes_on_the_results": {"notes": ["With 2% less and more volume (steps of 0.02 in ln V), and the shape and atoms relaxed, in the same magnetic order, the pressure changes by +2.28 and −1.48 GPa, which is a bulk modulus of 94.2 GPa. Each 1% of volume changes a by 0.25%, b by 0.12% and c by 0.30%, and the angles too.", "The r²SCAN gap changes by −65 meV when squeezed and by +62 meV when stretched, so dE/d ln V is 3.18 eV and dE/dP is −33.8 meV per GPa.", "The least direct gap changes by −63 meV when squeezed and by +53 meV when stretched. Those make no single slope. The squeezed side alone gives a dE/d ln V of 3.17 eV and the stretched side 2.63, and neither counts as a result.", "The integral of the spin density's size, which is 0.08 μB per atom, changes by −0.38% when squeezed and by +0.37% when stretched, so d ln m/d ln V is 0.19.", "The remaining notes are on the crystal's structure and ground state.", "Without a U, the gap in r²SCAN of a compound with moments on an open d shell can be several times too narrow."]}, "run_times": {"this_property": ["r²SCAN relaxation in a fixed cell, 9 runs (52 atoms, 64 k-points, spin-polarised): from 3.0 min (5 steps) to 5.1 min (6 steps) on 16 vCPUs (AMD EPYC), summing to 36 min.", "r²SCAN single point with band energies, 3 runs (52 atoms, 64 k-points, spin-polarised): from 90 s (bands at 37 k-points) to 2.3 min (bands at 36 k-points) on 16 vCPUs (AMD EPYC), summing to 5.5 min.", "Together these used 11 vCPU-hours."]}}